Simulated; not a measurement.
{"formula": "Cs2AgClF8", "space_group": "Immm", "property": "band gap", "method": {"name": "HSE06, without phonons or spin–orbit coupling, but for the values that name the coupling", "program": "dft", "known_error": "In our one test on a compound with trivalent Cu, Ag or Au, the mixed-valent AgO, HSE06's gap was a few tenths of an eV narrower than the measured one, though it often overstates other metals' gaps between d levels."}, "notes": ["If this gap lies between the filled and the empty d levels of Ag, excitations within that shell can absorb light far below it.", "Coordinates of k are in the reciprocal axes of the conventional cell."], "values": {"band_gap_eV": 3.39, "gap_type": "indirect, but nearly direct", "valence_top_at": "zone-boundary point k = (0.5, 0, 0.5)", "conduction_bottom_at": "zone-boundary point k = (0, 0, 1)", "least_direct_gap_eV": 3.4, "least_direct_gap_at": "zone-boundary point k = (0.5, 0, 0.5)", "band_gap_with_spin_orbit_eV": 3.39}, "structure": {"cell": {"a": 5.349, "b": 6.53, "c": 12.6}, "sites": [["Cs", "4i", 0, 0, 0.2183], ["Ag", "2b", 0, 0.5, 0.5], ["Cl", "2d", 0.5, 0, 0.5], ["F", "4g", 0, 0.2207, 0], ["F", "4j", 0.5, 0, 0.3551], ["F", "8l", 0, 0.2989, 0.389]], "relaxed_in": "r²SCAN", "starting_structure": "a calculated one, made by putting other elements into a structure from the Materials Project or the Crystallography Open Database and relaxing it with the learned potential PET-OMat"}, "ground_state": {"method": "r²SCAN", "program": "dft", "energy_above_hull_meV_per_atom": 11, "band_gap_eV": 1.87, "magnetic_order": "none"}, "notes_on_the_results": {"notes": ["Spin–orbit coupling doesn't change the gap in r²SCAN on this structure, and so is taken not to change HSE06's.", "In hindsight, the test on AgO probably shows no error of HSE06's."]}, "run_times": {"this_property": ["HSE06 single point with band energies (12 atoms, 48 k-points, bands at 4 k-points): 18 s on 16 vCPUs (AMD EPYC).", "r²SCAN+SOC single point with band energies (12 atoms, 48 k-points, with a search for the band edges over many further k-points): 13 s on 16 vCPUs (Intel Xeon).", "Together these used 8.3 vCPU-minutes.", "Of these, the runs added for a study of the band edges with spin–orbit coupling (methods run: r²SCAN+SOC) used 3.5 vCPU-minutes.", "A calculation may also rest on runs that weren't added for it."]}}